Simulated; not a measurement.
{"pair": "Sc–Tl", "atomic_numbers": [21, 81], "series": ["Short-range repulsion between Sc and another atom", "Short-range repulsion between Tl and another atom"], "about": "The energy of two neutral atoms as they're pushed together, over that of the separate atoms in the same method. It sets how an ion scatters and slows in plasma etching, sputtering and implantation. Each value is that of the lowest electronic state found with the nuclei at rest. A real collision can be too fast to stay in that state, and can eject electrons, and in a solid the neighbours change the last few eV.", "method": "All-electron calculations in PySCF, spin-unrestricted, with scalar relativity (spin-free X2C), Gaussian nuclei, density fitting and no spin–orbit coupling. The basis is Dyall's uncontracted all-electron triple-zeta one, to which we added even-tempered diffuse functions, and d and f functions in its gaps. It has no counterpoise correction. Of the functionals, r²SCAN is the main one, and only ωB97M-V has a term for dispersion.", "search": "At each distance r²SCAN searched the spins and the numbers of filled σ, π, δ and φ orbitals, in the like double-zeta basis, with real orbitals and the symmetry C2v. It moved one electron at a time, tried the neighbouring distances' configurations and orbitals, and tried opposite spins on the two atoms. The other methods ranked up to twelve of its configurations within 2 eV of its lowest, in that basis. Its own lowest few and each of theirs were then run in the triple-zeta basis, where each method gives its lowest. They all start from r²SCAN's orbitals, so they can miss a state that it puts higher or lacks, as where Hartree–Fock would part the two spins further, or slide into another of the same symmetry. No solution's stability was tested, so one may be a saddle point, and too high. For each free atom, up to eight within 2 eV were run in every method. A d-block atom was also run from every high-spin filling of its s and d orbitals, and of their hybrids. Under about 100 eV, Hartree–Fock then made a like search of its own for the pair, and gives the lower of its two results. MP2 and CCSD(T) weren't run on that search's states.", "correlated_methods": "CCSD(T) is unrestricted MP2 in the triple-zeta basis, plus the difference between CCSD(T) and MP2 in the double-zeta one, without its highest empty orbitals. For the pair it's the lowest over the configurations that are lowest in r²SCAN, ωB97M-V or MP2. A run with an amplitude over 0.6 has broken down, and isn't counted, for the pair or for an atom. CCSD(T) also needs the same Hartree–Fock determinant in both bases. So under 100 eV it isn't given where a jump in the difference between their MP2 correlation energies suggests otherwise, as at about 0.2% of points. MP2 and CCSD(T) correlate the outer 22 of the 102 electrons, and are given only at distances where a gap still lies between those and the rest. In MP2 tests of four heavy pairs that freeze shallow shells, that raised the repulsion by up to 4% at 20 to 110 eV, and by up to 16% at a few eV.", "formulas": "ZBL, Kr–C and Molière aren't calculations of this pair. They're the general screened Coulomb formulas that simulators of sputtering and implantation use, with the last two on Firsov's screening length, as in SDTrimSP's manual (Mutzke et al., report IPP 2019-02).", "numerical_checks": "A sample of 89 pairs was searched again, about twice as widely. Atoms with open d shells are the hardest to search, and there is one such atom in 39 of those pairs, and two in 14. Of the sample's 1845 distances, the second search was over 0.05 eV lower at 5 (at worst by 0.08 eV, for Mg–La at 2.2 Å, or 4% of its energy of 2.11 eV), and the first at 4 (at worst by 0.12 eV, for Br–Zr at 2 Å, or 7.1% of its energy of -1.67 eV). At 24 test geometries of 12 pairs, a much finer grid, exact integrals on the same density, and dropping fewer nearly dependent functions each moved r²SCAN's repulsion by at most 0.004 eV, and at most 0.7%.", "lab_check": "This sort of pair hasn't been checked against measurements, which we have only for pairs of noble gases. Pairs of noble gases missed our check against 26 curves of 14 pairs, which were fitted to the scattering of fast beams between 1954 and 1974, and mostly come from one review (Leonas, Sov. Phys. Usp. 15, 266 (1973)). At the middles of those curves, from 0.4 to 78 eV, r²SCAN's closest approach is off by a mean 5.4% (the mark was 5%, the signed mean is +3.7% and the worst 13%), CCSD(T)'s by 5.4% and the ZBL formula's by 9.7%. In its changes between pairs, of a mean 0.61 Å, r²SCAN is off by 21% (the mark was a third), with the right sign in 219 of the 222 over 0.1 Å.", "doubts": ["All the methods lack spin–orbit coupling, which is strong in Tl. In rough tests of six pairs with W, Pt, Pb or Bi (smeared r²SCAN without spin, in the double-zeta basis), it raised the repulsion by 8 to 48% at 2 to 5 eV, and moved it by up to 5% near 35 eV, and by at most 0.6% over 200 eV. So the last few eV are probably too low, and the free atom's spin needn't be the real one's.", "Some of these results are doubtful; see the notes after them."], "free_atoms_in_r²SCAN": {"Sc": {"spin": 1, "highest_filled_level_eV": -3.69}, "Tl": {"spin": 1, "highest_filled_level_eV": -2.89}}, "energies_eV": [{"distance_Å": 0.3, "r²SCAN": 9612.2, "LDA": 9590.6, "PBE0": 9607.7, "ωB97M-V": 9612.7, "Hartree–Fock": 9624.4, "ZBL": 10294.6, "Kr–C": 9481.1, "Molière": 10139.0}, {"distance_Å": 0.35, "r²SCAN": 6454.2, "LDA": 6435.2, "PBE0": 6450.6, "ωB97M-V": 6454.9, "Hartree–Fock": 6466.8, "ZBL": 6889.3, "Kr–C": 6313.8, "Molière": 7072.4}, {"distance_Å": 0.4, "r²SCAN": 4440.0, "LDA": 4424.7, "PBE0": 4437.6, "ωB97M-V": 4441.0, "Hartree–Fock": 4451.0, "ZBL": 4772.3, "Kr–C": 4343.0, "Molière": 5085.4}, {"distance_Å": 0.45, "r²SCAN": 3139.1, "LDA": 3126.3, "PBE0": 3137.3, "ωB97M-V": 3140.3, "Hartree–Fock": 3148.4, "ZBL": 3398.3, "Kr–C": 3066.5, "Molière": 3736.4}, {"distance_Å": 0.5, "r²SCAN": 2286.0, "LDA": 2274.9, "PBE0": 2284.7, "ωB97M-V": 2287.5, "Hartree–Fock": 2295.0, "ZBL": 2474.8, "Kr–C": 2212.7, "Molière": 2789.1}, {"distance_Å": 0.6, "r²SCAN": 1289.9, "LDA": 1280.8, "PBE0": 1289.0, "ωB97M-V": 1291.2, "Hartree–Fock": 1297.7, "ZBL": 1383.0, "Kr–C": 1213.5, "Molière": 1607.2}, {"distance_Å": 0.7, "r²SCAN": 746.4, "LDA": 739.6, "PBE0": 745.7, "ωB97M-V": 747.7, "Hartree–Fock": 752.6, "ZBL": 814.6, "Kr–C": 701.7, "Molière": 955.3}, {"distance_Å": 0.8, "r²SCAN": 447.6, "LDA": 442.4, "PBE0": 447.3, "ωB97M-V": 448.9, "Hartree–Fock": 453.1, "ZBL": 498.9, "Kr–C": 421.8, "Molière": 580.3}, {"distance_Å": 0.9, "r²SCAN": 280.3, "LDA": 276.1, "PBE0": 280.1, "ωB97M-V": 281.6, "Hartree–Fock": 285.6, "ZBL": 315.0, "Kr–C": 260.8, "Molière": 358.2}, {"distance_Å": 1.0, "r²SCAN": 181.5, "LDA": 178.1, "PBE0": 181.5, "ωB97M-V": 182.6, "Hartree–Fock": 186.6, "ZBL": 204.1, "Kr–C": 164.7, "Molière": 223.9}, {"distance_Å": 1.1, "r²SCAN": 120.4, "LDA": 117.4, "PBE0": 120.5, "ωB97M-V": 121.4, "Hartree–Fock": 125.3, "MP2": 121.7, "CCSD(T)": 122.7, "ZBL": 135.1, "Kr–C": 105.6, "Molière": 141.4}, {"distance_Å": 1.2, "r²SCAN": 81.16, "LDA": 78.64, "PBE0": 81.44, "ωB97M-V": 82.2, "Hartree–Fock": 85.55, "MP2": 82.44, "CCSD(T)": 83.42, "ZBL": 91.27, "Kr–C": 68.58, "Molière": 89.99}, {"distance_Å": 1.3, "r²SCAN": 55.21, "LDA": 53.13, "PBE0": 55.64, "ωB97M-V": 56.39, "Hartree–Fock": 59.24, "MP2": 56.42, "CCSD(T)": 57.31, "ZBL": 62.75, "Kr–C": 44.95, "Molière": 57.69}, {"distance_Å": 1.4, "r²SCAN": 37.7, "LDA": 35.94, "PBE0": 38.2, "ωB97M-V": 38.97, "Hartree–Fock": 41.47, "MP2": 38.86, "CCSD(T)": 39.65, "ZBL": 43.86, "Kr–C": 29.68, "Molière": 37.21}, {"distance_Å": 1.5, "r²SCAN": 25.8, "LDA": 24.29, "PBE0": 26.34, "ωB97M-V": 27.04, "Hartree–Fock": 29.27, "MP2": 26.91, "CCSD(T)": 27.61, "ZBL": 31.11, "Kr–C": 19.72, "Molière": 24.12}, {"distance_Å": 1.6, "r²SCAN": 17.62, "LDA": 16.15, "PBE0": 18.18, "ωB97M-V": 18.81, "Hartree–Fock": 20.8, "MP2": 18.46, "CCSD(T)": 19.25, "ZBL": 22.37, "Kr–C": 13.17, "Molière": 15.7}, {"distance_Å": 1.8, "r²SCAN": 7.996, "LDA": 6.627, "PBE0": 8.435, "ωB97M-V": 8.878, "Hartree–Fock": 10.59, "MP2": 8.462, "CCSD(T)": 9.096, "ZBL": 11.98, "Kr–C": 5.951, "Molière": 6.733}, {"distance_Å": 2.0, "r²SCAN": 3.196, "LDA": 2.112, "PBE0": 3.631, "ωB97M-V": 4.071, "Hartree–Fock": 5.353, "MP2": 3.737, "CCSD(T)": 4.012, "ZBL": 6.678, "Kr–C": 2.724, "Molière": 2.923}, {"distance_Å": 2.2, "r²SCAN": 0.733, "LDA": -0.119, "PBE0": 1.087, "ωB97M-V": 1.497, "Hartree–Fock": 2.505, "MP2": 1.479, "CCSD(T)": 1.429, "ZBL": 3.837, "Kr–C": 1.26, "Molière": 1.282}, {"distance_Å": 2.4, "r²SCAN": -0.562, "LDA": -1.293, "PBE0": -0.234, "ωB97M-V": 0.214, "Hartree–Fock": 1.118, "MP2": 0.264, "CCSD(T)": 0.123, "ZBL": 2.256, "Kr–C": 0.588, "Molière": 0.567}, {"distance_Å": 2.6, "r²SCAN": -1.142, "LDA": -1.796, "PBE0": -0.827, "ωB97M-V": -0.344, "Hartree–Fock": 0.416, "MP2": -0.243, "CCSD(T)": -0.46, "ZBL": 1.351, "Kr–C": 0.276, "Molière": 0.252}], "closest_approach": {"about": "The turning point of a head-on collision with that energy in the centre-of-mass frame, by interpolating each method's energies.", "values": [{"energy_eV": 1, "distance_Å": {"r²SCAN": 2.171, "LDA": 2.083, "PBE0": 2.21, "ωB97M-V": 2.261, "Hartree–Fock": 2.425, "MP2": 2.262, "CCSD(T)": 2.251, "ZBL": 2.72, "Kr–C": 2.26, "Molière": 2.261}, "formulas'_errors_in_%_of_r²SCAN's_distance": {"ZBL": 25.3, "Kr–C": 4.1, "Molière": 4.1}, "of_the_methods_but_Hartree–Fock": {"spread_in_%_of_r²SCAN's_distance": 8.3, "against_ZBL": "all stop the atoms closer together"}}, {"energy_eV": 3, "distance_Å": {"r²SCAN": 2.012, "LDA": 1.947, "PBE0": 2.039, "ωB97M-V": 2.068, "Hartree–Fock": 2.154, "MP2": 2.052, "CCSD(T)": 2.063, "ZBL": 2.292, "Kr–C": 1.975, "Molière": 1.994}, "formulas'_errors_in_%_of_r²SCAN's_distance": {"ZBL": 13.9, "Kr–C": -1.8, "Molière": -0.9}, "of_the_methods_but_Hartree–Fock": {"spread_in_%_of_r²SCAN's_distance": 6.0, "against_ZBL": "all stop the atoms closer together"}}, {"energy_eV": 10, "distance_Å": {"r²SCAN": 1.745, "LDA": 1.711, "PBE0": 1.757, "ωB97M-V": 1.769, "Hartree–Fock": 1.817, "MP2": 1.758, "CCSD(T)": 1.775, "ZBL": 1.861, "Kr–C": 1.669, "Molière": 1.706}, "formulas'_errors_in_%_of_r²SCAN's_distance": {"ZBL": 6.6, "Kr–C": -4.4, "Molière": -2.2}, "of_the_methods_but_Hartree–Fock": {"spread_in_%_of_r²SCAN's_distance": 3.7, "against_ZBL": "all stop the atoms closer together"}}, {"energy_eV": 30, "distance_Å": {"r²SCAN": 1.46, "LDA": 1.446, "PBE0": 1.465, "ωB97M-V": 1.471, "Hartree–Fock": 1.493, "MP2": 1.471, "CCSD(T)": 1.477, "ZBL": 1.511, "Kr–C": 1.397, "Molière": 1.45}, "formulas'_errors_in_%_of_r²SCAN's_distance": {"ZBL": 3.5, "Kr–C": -4.3, "Molière": -0.7}, "of_the_methods_but_Hartree–Fock": {"spread_in_%_of_r²SCAN's_distance": 2.1, "against_ZBL": "all stop the atoms closer together"}}, {"energy_eV": 100, "distance_Å": {"r²SCAN": 1.147, "LDA": 1.14, "PBE0": 1.147, "ωB97M-V": 1.149, "Hartree–Fock": 1.159, "MP2": 1.15, "CCSD(T)": 1.153, "ZBL": 1.176, "Kr–C": 1.113, "Molière": 1.176}, "formulas'_errors_in_%_of_r²SCAN's_distance": {"ZBL": 2.6, "Kr–C": -3.0, "Molière": 2.6}, "of_the_methods_but_Hartree–Fock": {"spread_in_%_of_r²SCAN's_distance": 1.1, "against_ZBL": "all stop the atoms closer together"}}, {"energy_eV": 300, "distance_Å": {"r²SCAN": 0.885, "LDA": 0.882, "PBE0": 0.885, "ωB97M-V": 0.886, "Hartree–Fock": 0.889, "ZBL": 0.911, "Kr–C": 0.87, "Molière": 0.937}, "formulas'_errors_in_%_of_r²SCAN's_distance": {"ZBL": 2.9, "Kr–C": -1.7, "Molière": 5.9}, "of_the_methods_but_Hartree–Fock": {"spread_in_%_of_r²SCAN's_distance": 0.5, "against_ZBL": "all stop the atoms closer together"}}, {"energy_eV": 1000, "distance_Å": {"r²SCAN": 0.646, "LDA": 0.644, "PBE0": 0.646, "ωB97M-V": 0.646, "Hartree–Fock": 0.647, "ZBL": 0.66, "Kr–C": 0.634, "Molière": 0.691}, "formulas'_errors_in_%_of_r²SCAN's_distance": {"ZBL": 2.2, "Kr–C": -1.8, "Molière": 7.0}, "of_the_methods_but_Hartree–Fock": {"spread_in_%_of_r²SCAN's_distance": 0.3, "against_ZBL": "all stop the atoms closer together"}}, {"energy_eV": 3000, "distance_Å": {"r²SCAN": 0.4569, "LDA": 0.4563, "PBE0": 0.4568, "ωB97M-V": 0.457, "Hartree–Fock": 0.4574, "ZBL": 0.4693, "Kr–C": 0.4533, "Molière": 0.4873}, "formulas'_errors_in_%_of_r²SCAN's_distance": {"ZBL": 2.7, "Kr–C": -0.8, "Molière": 6.7}, "of_the_methods_but_Hartree–Fock": {"spread_in_%_of_r²SCAN's_distance": 0.2, "against_ZBL": "all stop the atoms closer together"}}]}, "momentum_transfer_cross_section": {"about": "The classical scattering integral of 1 − cos θ over the impact area, at that energy in the centre-of-mass frame, by our own quadrature. A calculated curve counts only where it's positive, so the pair's attraction is left out. The nuclear stopping is the energy that the moving atom loses to one at rest, integrated over the impact area, and so is that area times half its loss in a head-on collision. It's for the elements' mean masses, and leaves out electronic stopping.", "values": [{"energy_eV": 100, "area_Å²": {"r²SCAN": 4.84, "LDA": 4.78, "PBE0": 4.84, "ωB97M-V": 4.86, "Hartree–Fock": 4.95, "MP2": 4.87, "CCSD(T)": 4.9, "ZBL": 5.05, "Kr–C": 4.47, "Molière": 4.93}, "formulas'_errors_in_%_of_r²SCAN's_area": {"ZBL": 4.4, "Kr–C": -7.5, "Molière": 2.0}, "nuclear_stopping": {"Sc on Tl": {"energy_in_the_laboratory_eV": 122, "eV_Å²": {"r²SCAN": 174.0, "ZBL": 182.0}}, "Tl on Sc": {"energy_in_the_laboratory_eV": 555, "eV_Å²": {"r²SCAN": 793.0, "ZBL": 828.0}}}}, {"energy_eV": 300, "area_Å²": {"r²SCAN": 2.95, "LDA": 2.92, "PBE0": 2.95, "ωB97M-V": 2.95, "Hartree–Fock": 2.98, "ZBL": 3.1, "Kr–C": 2.82, "Molière": 3.22}, "formulas'_errors_in_%_of_r²SCAN's_area": {"ZBL": 5.1, "Kr–C": -4.4, "Molière": 9.4}, "nuclear_stopping": {"Sc on Tl": {"energy_in_the_laboratory_eV": 366, "eV_Å²": {"r²SCAN": 319.0, "ZBL": 335.0}}, "Tl on Sc": {"energy_in_the_laboratory_eV": 1664, "eV_Å²": {"r²SCAN": 1450.0, "ZBL": 1520.0}}}}, {"energy_eV": 1000, "area_Å²": {"r²SCAN": 1.6, "LDA": 1.6, "PBE0": 1.6, "ωB97M-V": 1.6, "Hartree–Fock": 1.61, "ZBL": 1.69, "Kr–C": 1.55, "Molière": 1.84}, "formulas'_errors_in_%_of_r²SCAN's_area": {"ZBL": 5.2, "Kr–C": -3.1, "Molière": 14.5}, "nuclear_stopping": {"Sc on Tl": {"energy_in_the_laboratory_eV": 1220, "eV_Å²": {"r²SCAN": 578.0, "ZBL": 608.0}}, "Tl on Sc": {"energy_in_the_laboratory_eV": 5546, "eV_Å²": {"r²SCAN": 2630.0, "ZBL": 2760.0}}}}, {"energy_eV": 3000, "area_Å²": {"r²SCAN": 0.847, "LDA": 0.844, "PBE0": 0.847, "ωB97M-V": 0.847, "Hartree–Fock": 0.849, "ZBL": 0.888, "Kr–C": 0.826, "Molière": 0.973}, "formulas'_errors_in_%_of_r²SCAN's_area": {"ZBL": 4.9, "Kr–C": -2.5, "Molière": 14.9}, "nuclear_stopping": {"Sc on Tl": {"energy_in_the_laboratory_eV": 3660, "eV_Å²": {"r²SCAN": 916.0, "ZBL": 961.0}}, "Tl on Sc": {"energy_in_the_laboratory_eV": 16639, "eV_Å²": {"r²SCAN": 4170.0, "ZBL": 4370.0}}}}]}, "electronic_states": {"about": "In r²SCAN. The screening is the energy as a share of the bare nuclei's repulsion. The spin is the excess of electrons with one spin over those with the other, or 2S. Where S² is well over S(S + 1), the determinant mixes several spin states, and its spin needn't be the true ground state's. Other methods' spins are given where their lowest configuration's differs. A dipole is positive if the second atom's end is. The next configuration's energy is over the lowest's, and is given only where one that was run lies within 1 eV. It has to differ in its numbers of σ, π, δ or φ electrons, or of doubly filled orbitals.", "values": [{"distance_Å": 0.3, "screening": 0.118, "electrons": "36 σ, 42 π, 20 δ, 4 φ", "spin": 2, "S²": 2.01, "highest_filled_level_eV": -5.07, "dipole_D": 2.48, "starts_tried": 9}, {"distance_Å": 0.35, "screening": 0.0922, "electrons": "36 σ, 42 π, 20 δ, 4 φ", "spin": 2, "S²": 2.01, "highest_filled_level_eV": -4.85, "dipole_D": 2.76, "starts_tried": 11}, {"distance_Å": 0.4, "screening": 0.0725, "electrons": "36 σ, 42 π, 20 δ, 4 φ", "spin": 2, "S²": 2.01, "highest_filled_level_eV": -3.28, "dipole_D": -0.38, "starts_tried": 10}, {"distance_Å": 0.45, "screening": 0.0577, "electrons": "36 σ, 42 π, 20 δ, 4 φ", "spin": 2, "S²": 2.01, "highest_filled_level_eV": -3.05, "dipole_D": -1.75, "next_configuration_eV": 0.75, "starts_tried": 23}, {"distance_Å": 0.5, "screening": 0.0467, "electrons": "36 σ, 42 π, 20 δ, 4 φ", "spin": 2, "S²": 2.02, "highest_filled_level_eV": -3.1, "dipole_D": -2.09, "next_configuration_eV": 0.9, "starts_tried": 22}, {"distance_Å": 0.6, "screening": 0.0316, "electrons": "38 σ, 41 π, 19 δ, 4 φ", "spin": 2, "S²": 2.01, "highest_filled_level_eV": -3.59, "dipole_D": -4.84, "spin_in_other_methods": {"Hartree–Fock": 4}, "next_configuration_eV": 0.32, "starts_tried": 25}, {"distance_Å": 0.7, "screening": 0.0213, "electrons": "38 σ, 42 π, 18 δ, 4 φ", "spin": 4, "S²": 6.02, "highest_filled_level_eV": -3.85, "dipole_D": -3.0, "starts_tried": 24}, {"distance_Å": 0.8, "screening": 0.0146, "electrons": "38 σ, 42 π, 18 δ, 4 φ", "spin": 4, "S²": 6.02, "highest_filled_level_eV": -2.97, "dipole_D": -2.39, "starts_tried": 22}, {"distance_Å": 0.9, "screening": 0.0103, "electrons": "38 σ, 42 π, 18 δ, 4 φ", "spin": 4, "S²": 6.02, "highest_filled_level_eV": -2.31, "dipole_D": -2.26, "spin_in_other_methods": {"ωB97M-V": 2}, "next_configuration_eV": 0.21, "starts_tried": 22}, {"distance_Å": 1.0, "screening": 0.00741, "electrons": "38 σ, 43 π, 17 δ, 4 φ", "spin": 2, "S²": 2.01, "highest_filled_level_eV": -3.56, "dipole_D": -4.09, "next_configuration_eV": 0.09, "starts_tried": 21}, {"distance_Å": 1.1, "screening": 0.00541, "electrons": "38 σ, 43 π, 17 δ, 4 φ", "spin": 2, "S²": 2.01, "highest_filled_level_eV": -3.5, "dipole_D": -5.01, "spin_in_other_methods": {"Hartree–Fock": 4}, "next_configuration_eV": 0.1, "starts_tried": 21}, {"distance_Å": 1.2, "screening": 0.00398, "electrons": "38 σ, 42 π, 18 δ, 4 φ", "spin": 4, "S²": 6.01, "highest_filled_level_eV": -3.24, "dipole_D": -1.79, "spin_in_other_methods": {"PBE0": 2, "ωB97M-V": 2, "MP2": 2, "CCSD(T)": 2}, "next_configuration_eV": 0.01, "starts_tried": 28}, {"distance_Å": 1.3, "screening": 0.00293, "electrons": "39 σ, 42 π, 17 δ, 4 φ", "spin": 4, "S²": 6.01, "highest_filled_level_eV": -3.74, "dipole_D": -0.87, "spin_in_other_methods": {"ωB97M-V": 2}, "next_configuration_eV": 0.18, "starts_tried": 30}, {"distance_Å": 1.4, "screening": 0.00215, "electrons": "39 σ, 42 π, 17 δ, 4 φ", "spin": 4, "S²": 6.01, "highest_filled_level_eV": -3.86, "dipole_D": -1.34, "next_configuration_eV": 0.36, "starts_tried": 26}, {"distance_Å": 1.5, "screening": 0.00158, "electrons": "39 σ, 42 π, 17 δ, 4 φ", "spin": 4, "S²": 6.01, "highest_filled_level_eV": -3.87, "dipole_D": -1.65, "spin_in_other_methods": {"MP2": 2}, "next_configuration_eV": 0.35, "starts_tried": 24}, {"distance_Å": 1.6, "screening": 0.00115, "electrons": "39 σ, 42 π, 17 δ, 4 φ", "spin": 4, "S²": 6.01, "highest_filled_level_eV": -3.6, "dipole_D": -1.7, "spin_in_other_methods": {"LDA": 2, "ωB97M-V": 2, "MP2": 2, "CCSD(T)": 2}, "next_configuration_eV": 0.23, "starts_tried": 22}, {"distance_Å": 1.8, "screening": 0.000588, "electrons": "39 σ, 43 π, 16 δ, 4 φ", "spin": 2, "S²": 2.04, "highest_filled_level_eV": -3.52, "dipole_D": -2.58, "spin_in_other_methods": {"Hartree–Fock": 4}, "next_configuration_eV": 0.01, "starts_tried": 19}, {"distance_Å": 2.0, "screening": 0.000261, "electrons": "39 σ, 43 π, 16 δ, 4 φ", "spin": 2, "S²": 2.09, "highest_filled_level_eV": -3.35, "dipole_D": -2.15, "spin_in_other_methods": {"Hartree–Fock": 4}, "next_configuration_eV": 0.04, "starts_tried": 18}, {"distance_Å": 2.2, "screening": 6.59e-05, "electrons": "40 σ, 42 π, 16 δ, 4 φ", "spin": 2, "S²": 2.46, "highest_filled_level_eV": -3.82, "dipole_D": -0.62, "spin_in_other_methods": {"Hartree–Fock": 4}, "next_configuration_eV": 0.09, "starts_tried": 21}, {"distance_Å": 2.4, "screening": -5.5e-05, "electrons": "40 σ, 42 π, 16 δ, 4 φ", "spin": 2, "S²": 2.39, "highest_filled_level_eV": -3.86, "dipole_D": -0.72, "spin_in_other_methods": {"Hartree–Fock": 4}, "next_configuration_eV": 0.21, "starts_tried": 21}, {"distance_Å": 2.6, "screening": -0.000121, "electrons": "40 σ, 42 π, 16 δ, 4 φ", "spin": 2, "S²": 2.35, "highest_filled_level_eV": -3.88, "dipole_D": -0.69, "next_configuration_eV": 0.36, "starts_tried": 21}]}, "convergence_with_the_basis": [{"distance_Å": 0.45, "r²SCAN_eV": {"double_zeta": 3179.3, "triple_zeta": 3139.1, "quadruple_zeta": 3135.8}, "triple_over_quadruple_in_%": 0.1}, {"distance_Å": 0.9, "r²SCAN_eV": {"double_zeta": 289.0, "triple_zeta": 280.3, "quadruple_zeta": 279.1}, "triple_over_quadruple_in_%": 0.4}, {"distance_Å": 1.5, "r²SCAN_eV": {"double_zeta": 26.69, "triple_zeta": 25.8, "quadruple_zeta": 25.67}, "triple_over_quadruple_in_%": 0.5}, {"distance_Å": 2.0, "r²SCAN_eV": {"double_zeta": 3.272, "triple_zeta": 3.196, "quadruple_zeta": 3.179}, "triple_over_quadruple_in_%": 0.6}], "against_VASP": {"about": "How close VASP's PAW files can come. These are other runs than those above: r²SCAN without spin and with Fermi smearing of 0.3 eV, for the pair and its atoms, so that both codes treat spin and occupations alike. The values are free energies. VASP had its PBE-made files, a cubic box of 11 Å and the stated cutoff. Its error is against PySCF with all electrons, and includes those of its frozen cores, its overlapping spheres, its cutoff and its box, and that of PySCF's basis. The box's reached 3.5% in tests with Cs, at 3 eV. VASP's error is given as a percentage only where the all-electron repulsion is over 3 eV. A null is a run that didn't converge or finish, as VASP's may not where its spheres overlap far.", "values": [{"distance_Å": 1.0, "all_electrons_eV": 181.6, "VASP_eV": {"Sc and Tl at 400 eV": 4.778, "Sc_sv and Tl_d at 400 eV": 172.8, "Sc_sv_GW and Tl_sv_GW at 900 eV": 212.1}, "error_in_%": {"Sc and Tl at 400 eV": -97.4, "Sc_sv and Tl_d at 400 eV": -4.8, "Sc_sv_GW and Tl_sv_GW at 900 eV": 16.8}}, {"distance_Å": 1.1, "all_electrons_eV": 120.5, "VASP_eV": {"Sc and Tl at 400 eV": 4.425, "Sc_sv and Tl_d at 400 eV": 115.3, "Sc_sv_GW and Tl_sv_GW at 900 eV": 135.4}, "error_in_%": {"Sc and Tl at 400 eV": -96.3, "Sc_sv and Tl_d at 400 eV": -4.4, "Sc_sv_GW and Tl_sv_GW at 900 eV": 12.4}}, {"distance_Å": 1.2, "all_electrons_eV": 81.33, "VASP_eV": {"Sc and Tl at 400 eV": 4.833, "Sc_sv and Tl_d at 400 eV": 77.73, "Sc_sv_GW and Tl_sv_GW at 900 eV": 87.89}, "error_in_%": {"Sc and Tl at 400 eV": -94.1, "Sc_sv and Tl_d at 400 eV": -4.4, "Sc_sv_GW and Tl_sv_GW at 900 eV": 8.1}}, {"distance_Å": 1.3, "all_electrons_eV": 55.51, "VASP_eV": {"Sc and Tl at 400 eV": 5.309, "Sc_sv and Tl_d at 400 eV": 53.5, "Sc_sv_GW and Tl_sv_GW at 900 eV": 58.18}, "error_in_%": {"Sc and Tl at 400 eV": -90.4, "Sc_sv and Tl_d at 400 eV": -3.6, "Sc_sv_GW and Tl_sv_GW at 900 eV": 4.8}}, {"distance_Å": 1.4, "all_electrons_eV": 38.09, "VASP_eV": {"Sc and Tl at 400 eV": 5.538, "Sc_sv and Tl_d at 400 eV": 37.51, "Sc_sv_GW and Tl_sv_GW at 900 eV": 39.02}, "error_in_%": {"Sc and Tl at 400 eV": -85.5, "Sc_sv and Tl_d at 400 eV": -1.5, "Sc_sv_GW and Tl_sv_GW at 900 eV": 2.5}}, {"distance_Å": 1.5, "all_electrons_eV": 26.12, "VASP_eV": {"Sc and Tl at 400 eV": 5.47, "Sc_sv and Tl_d at 400 eV": 26.35, "Sc_sv_GW and Tl_sv_GW at 900 eV": 26.38}, "error_in_%": {"Sc and Tl at 400 eV": -79.1, "Sc_sv and Tl_d at 400 eV": 0.9, "Sc_sv_GW and Tl_sv_GW at 900 eV": 1.0}}, {"distance_Å": 1.6, "all_electrons_eV": 17.82, "VASP_eV": {"Sc and Tl at 400 eV": 5.121, "Sc_sv and Tl_d at 400 eV": 18.27, "Sc_sv_GW and Tl_sv_GW at 900 eV": 17.89}, "error_in_%": {"Sc and Tl at 400 eV": -71.3, "Sc_sv and Tl_d at 400 eV": 2.5, "Sc_sv_GW and Tl_sv_GW at 900 eV": 0.4}}, {"distance_Å": 1.8, "all_electrons_eV": 8.02, "VASP_eV": {"Sc and Tl at 400 eV": 3.725, "Sc_sv and Tl_d at 400 eV": 8.387, "Sc_sv_GW and Tl_sv_GW at 900 eV": 8.05}, "error_in_%": {"Sc and Tl at 400 eV": -53.6, "Sc_sv and Tl_d at 400 eV": 4.6, "Sc_sv_GW and Tl_sv_GW at 900 eV": 0.4}}, {"distance_Å": 2.0, "all_electrons_eV": 3.246, "VASP_eV": {"Sc and Tl at 400 eV": 1.889, "Sc_sv and Tl_d at 400 eV": 3.441, "Sc_sv_GW and Tl_sv_GW at 900 eV": 3.273}, "error_in_%": {"Sc and Tl at 400 eV": -41.8, "Sc_sv and Tl_d at 400 eV": 6.0, "Sc_sv_GW and Tl_sv_GW at 900 eV": 0.8}}, {"distance_Å": 2.2, "all_electrons_eV": 0.909, "VASP_eV": {"Sc and Tl at 400 eV": 0.462, "Sc_sv and Tl_d at 400 eV": 1.009, "Sc_sv_GW and Tl_sv_GW at 900 eV": 0.938}}]}, "notes_on_the_results": {"doubts": ["At 2 Å a coupled-cluster amplitude is over 0.25, so one determinant describes the pair poorly, and MP2 and CCSD(T) are less sure there."]}, "run_times": ["a free atom's levels in PySCF, in r²SCAN and then Hartree–Fock, to choose its frozen core, 2 runs (1 atoms): 9 to 15 s each on 16 vCPUs (AMD EPYC).", "all-electron runs of a free atom in PySCF: a search of its configurations in r²SCAN, and then LDA, PBE0, ωB97M-V, Hartree–Fock, MP2 and CCSD(T), 2 runs (1 atoms): 54 to 60 s each on 16 vCPUs (AMD EPYC).", "all-electron runs of the pair at each distance in PySCF: a search of its configurations in r²SCAN, and then LDA, PBE0, ωB97M-V, Hartree–Fock, MP2 and CCSD(T) (2 atoms): 9,529 s on 32 vCPUs (AMD EPYC).", "a search of the pair's configurations, in all-electron Hartree–Fock in PySCF (2 atoms): 5,955 s on 32 vCPUs (AMD EPYC).", "all-electron runs of a free atom in PySCF, from each high-spin filling of its s and d orbitals: r²SCAN, LDA, PBE0, ωB97M-V, Hartree–Fock, MP2 and CCSD(T) (1 atoms): 57 s on 16 vCPUs (AMD EPYC).", "all-electron r²SCAN single points without spin in PySCF, of the pair and its atoms (2 atoms): 324 s on 16 vCPUs (AMD EPYC)."]}